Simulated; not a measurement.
{"formula": "AgNiSe2", "space_group": "R-3m", "property": "electric field gradients and quadrupole couplings", "method": {"name": "r²SCAN", "program": "our DFT code", "known_error": "In our tests on 74 crystals, none a known magnet or with a U, 83 quadrupole couplings lay typically 10% from the measured ones, but small ones can be far off, and in four salts with nearly degenerate d orbitals Fe's Mössbauer splittings were mostly 1.6 to 3 times too large."}, "notes": ["The gradients are for atoms at rest. Vzz is the tensor's principal value of largest size. A coupling is the size of eQVzz/h, for the isotope's tabulated quadrupole moment Q (Stone, IAEA, INDC(NDS)-0833, 2021).", "The gradient at Ni is less sure than the known error says. In our repeats of gradients over 0.3 × 10²¹ V/m² that passed our other checks, our DFT code's and VASP's sizes differed by over a quarter at 17 of 48 sites of Ni and 12 of 44 of Ir, against 4% of all others.", "The gradients are those of the magnetic state, whose order, uneven filling of the orbitals or slight distortion can give a site a gradient or an asymmetry that the structure's symmetry forbids. Where it makes a site's atoms differ, the largest is given. An NQR line leaves out the hyperfine field of that order, which would split it.", "The remaining notes are on the crystal's structure and ground state.", "Without a U, r²SCAN can turn an insulating sulfide or selenide with moments into a metal, as r²SCAN did GaV₄S₈ in our tests, though most such metals had no gap in HSE06 either.", "r²SCAN can give a metal moments that are too large, or that the real one lacks, and can choose the wrong order."], "caution": "Some of these results are doubtful; see the notes after them.", "structure": {"cell": {"a": 3.601, "c": 19.53}, "sites": [["Ag", "3a", 0, 0, 0], ["Ni", "3b", 0, 0, 0.5], ["Se", "6c", 0, 0, 0.2349]], "relaxed_in": "r²SCAN", "starting_structure": "a calculated one from the Alexandria database"}, "values": {"sites": {"Ag": {"Vzz_1e21_V_per_m2": -1.59, "asymmetry": 0.0}, "Ni": {"Vzz_1e21_V_per_m2": 0.94, "asymmetry": 0.0, "Vzz_axis": "along c", "isotope": "61Ni", "quadrupole_coupling_size_MHz": 3.69, "highest_NQR_line_MHz": 1.85}, "Se": {"Vzz_1e21_V_per_m2": 2.05, "asymmetry": 0.0}}}, "ground_state": {"method": "r²SCAN", "program": "our DFT code", "energy_above_hull_meV_per_atom": 49, "magnetic_order": "ferromagnetic"}, "notes_on_the_results": {"notes": ["By Löwdin's projections, Ni's d orbitals hold 8.63 electrons, and dxy + dx²−y² − (dxz + dyz)/2 − dz² is +0.01, with z along the axis of Vzz. These counts move charge from anions to cations, so they compare only between sites with like neighbours, and to about 0.03 electron. A positive imbalance makes Vzz more positive, but uneven p orbitals, which aren't counted, often outweigh it.", "At Ag and Se, a coarser mesh of k-points may change the gradient by up to a quarter, or by 0.04 × 10²¹ V/m² where it is small."]}, "run_times": {"this_property": ["Our DFT code, r²SCAN single point with electric field gradients, 2 runs (4 atoms, spin-polarised): 45 s (6,250 k-points) and 3.4 min (16,384 k-points) on 16 vCPUs.", "Our DFT code, r²SCAN single point (4 atoms, 3,200 k-points, spin-polarised): 61 s on 16 vCPUs (Intel Xeon).", "Together these used 83 vCPU-minutes."]}}